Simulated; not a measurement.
{"material": "LaScO₃/K₀.₅Ag₀.₅Ta₀.₂₅Nb₀.₇₅O₃ on K₀.₅Ag₀.₅Ta₀.₂₅Nb₀.₇₅O₃(001)", "family": "junctions of perovskite oxides", "design": {"substrate": "K0.5Ag0.5Ta0.25Nb0.75O3", "face": "001", "first": "LaScO3", "second": "K0.5Ag0.5Ta0.25Nb0.75O3"}, "junction": "LaScO₃/K₀.₅Ag₀.₅Ta₀.₂₅Nb₀.₇₅O₃ on K₀.₅Ag₀.₅Ta₀.₂₅Nb₀.₇₅O₃(001)", "structure": "perovskite", "substrate": "K₀.₅Ag₀.₅Ta₀.₂₅Nb₀.₇₅O₃", "face": "(001)", "method": {"program": "dft", "version": "0.2.0 for most permittivities and relaxations of superlattices", "settings": "PAW at 520 eV. Each layer is relaxed in r²SCAN as a strained bulk crystal. Its band edges are those of a dielectric-dependent hybrid, which is PBE0 with its share of exact exchange set once to the inverse of the layer's electronic permittivity in r²SCAN. r²SCAN adds the shifts from a finer k-mesh and from spin–orbit coupling. The potentials at the atoms of an r²SCAN superlattice line up the two layers, whose middles are held while the interfaces relax, and the barriers are the mean of its two interfaces'."}, "check_against_measurements": {"summary": "The barrier for holes was compared with five measured junctions (Schafranek et al., 2011; Treske et al., 2015; Baniecki et al., 2017; Kim et al., 2019; Hoffmann et al., 2026), which are too few for a verdict. Two of the five are photoemission values that their authors think 0.3 and 0.4 eV too small, and two more junctions were left out since laboratories disagree. Its mean error was 0.58 eV in a value, more than the measured values' mean size of 0.34 eV, and 0.43 eV in a change between two junctions, which beats predicting no change (0.73 eV) only through one of the five. Two barriers calculated as 1.1 eV were measured as 0.16 and 0.30 eV, and one calculated as −0.54 eV as 0.15 eV. HSE06, which hadn't been chosen beforehand, did better on the same five, with 0.37 eV in a value and 0.16 eV in a change. The barrier for electrons did worse than predicting no change, with a mean error of 1.2 eV on six junctions, whose values were derived from valence offsets and gaps, or from tunnelling fits that their authors call underestimates (Kim et al., 2017 and 2019; Cho et al., 2021). Alloys and the gaps are unchecked.", "properties": {"barrier for holes": {"bar": "missed, with too few cases, an error in a change of 0.43 eV, against a bar of 0.35 and 0.73 for predicting no change, and an error in a value of 0.58 eV, against a bar of 0.17", "least_change_taken_as_resolved": "0.75 eV"}}, "failed": {"barrier for electrons": "an error in a change of 0.83 eV, against a bar of 0.13 and 0.27 for predicting no change"}}, "warnings": "An alloy is one small ordered cell, the interfaces are undoped, and the atoms don't vibrate. Whether a layer could be grown, or would relax its strain, separate or take another structure, is untested. Each bulk layer keeps a centre of inversion, so a ferroelectric is calculated unpolarised. The superlattice's free planes can polarise. In five junctions with a titanate, barring their moves in the plane changed the r²SCAN line-up by up to 0.05 eV. Relaxed in the DFT code's r²SCAN, eleven alloys' lattice constants lay from 0.1% below to 0.8% above the interpolated ones, so an alloy's strains can be out by that much. Two B cations in equal amounts are in rock-salt order, whose gap may be far from a random alloy's. The layers share an AO plane at one interface and a BO₂ plane at the other, and the barriers are the mean of the two. Those planes leave no charge even where the cations' valences differ, so any electron gas is left out.", "definitions": "The barrier for electrons is the second layer's conduction edge less the first's, and that for holes is the first's valence edge less the second's. Of the four methods, the last is the result, and the only one that the check against measurements speaks of. The substrate only sets the lattice in the plane. Strain is positive under tension, against a lattice that in an alloy is interpolated linearly between calculated ones.", "barriers_from_the_first_layer_into_the_second_eV": {"r²SCAN": {"electrons": -2.547, "holes": -0.082}, "HSE06": {"electrons": -2.973, "holes": -0.09}, "dielectric-dependent hybrid": {"electrons": -3.03, "holes": -0.359}, "that hybrid with spin–orbit coupling": {"electrons": -3.046, "holes": -0.365}}, "calculated_alignment": "straddling (type I)", "layers": [{"material": "LaScO₃", "is_an_ordered_model_of_an_alloy": false, "strains_along_the_cell_vectors_in_the_plane_percent": [-2.29, -2.29], "principal_strains_in_the_plane_percent": [-2.29, -2.29], "strain_along_the_growth_percent": 1.91, "mean_bonds_A": {"Sc–O": 2.085}, "mean_B_O_B_angles_degrees": {"in the plane": 148.2, "across the plane": 150.8}, "electronic_permittivity_r2scan": 4.65, "share_of_exact_exchange": 0.215, "orbitals_of_the_edges_r2scan": {"valence": {"O 2p": 0.959, "Sc 3p": 0.005, "La 5p": 0.011, "La 5d": 0.019, "La 4f": 0.006}, "conduction": {"O 2p": 0.027, "Sc 3d": 0.633, "La 5d": 0.114, "La 4f": 0.225}}, "gap_eV": {"r²SCAN": 4.491, "HSE06": 5.822, "dielectric-dependent hybrid": 6.209, "that hybrid with spin–orbit coupling": 6.209}, "structure_before_relaxing_A": {"symbols": ["O", "O", "O", "O", "O", "O", "O", "O", "O", "O", "O", "O", "Sc", "Sc", "Sc", "Sc", "La", "La", "La", "La"], "cell": [[5.602, 0.0, 0.0], [0.0, 5.602, 0.0], [0.0, 0.0, 8.220221]], "positions": [[1.26045, 1.54055, -0.205523], [4.06145, 1.26045, 0.205523], [1.54055, 4.34155, -0.205523], [4.34155, 4.06145, 0.205523], [0.280076, 0.0, 2.055055], [2.520924, 2.801, 2.055055], [1.26045, 1.54055, 4.315633], [4.06145, 1.26045, 3.904587], [1.54055, 4.34155, 4.315633], [4.34155, 4.06145, 3.904587], [-0.280076, 0.0, 6.165165], [3.081076, 2.801, 6.165165], [0.0, 0.0, 0.0], [2.801, 2.801, 0.0], [0.0, 0.0, 4.11011], [2.801, 2.801, 4.11011], [2.801, 0.0, 2.055055], [0.0, 2.801, 2.055055], [2.801, 0.0, 6.165165], [0.0, 2.801, 6.165165]]}, "structure_after_relaxing_A": {"symbols": ["O", "O", "O", "O", "O", "O", "O", "O", "O", "O", "O", "O", "Sc", "Sc", "Sc", "Sc", "La", "La", "La", "La"], "cell": [[5.602, 0.0, 0.0], [0.0, 5.602, 0.0], [0.0, 0.0, 8.261749]], "positions": [[1.139006, 1.66501, 7.8364], [3.940006, 1.13599, 0.425349], [1.661994, 4.46601, 7.8364], [4.462994, 3.93699, 0.425349], [0.519391, 0.140184, 2.065437], [2.281609, 2.941184, 2.065437], [1.139006, 1.66501, 4.556224], [3.940006, 1.13599, 3.705525], [1.661994, 4.46601, 4.556224], [4.462994, 3.93699, 3.705525], [5.082609, -0.140184, 6.196312], [3.320391, 2.660816, 6.196312], [0.0, 0.0, -0.0], [2.801, 2.801, -0.0], [0.0, 0.0, 4.130874], [2.801, 2.801, 4.130874], [2.862403, -0.21172, 2.065437], [-0.061403, 2.58928, 2.065437], [2.739597, 0.21172, 6.196312], [0.061403, 3.01272, 6.196312]]}}, {"material": "K₀.₅Ag₀.₅Ta₀.₂₅Nb₀.₇₅O₃", "is_an_ordered_model_of_an_alloy": true, "strains_along_the_cell_vectors_in_the_plane_percent": [0.0, 0.0], "principal_strains_in_the_plane_percent": [0.0, 0.0], "strain_along_the_growth_percent": 0.59, "mean_bonds_A": {"Ta–O": 1.983, "Nb–O": 1.985}, "mean_B_O_B_angles_degrees": {"in the plane": 179.8, "across the plane": 179.9}, "electronic_permittivity_r2scan": 5.96, "share_of_exact_exchange": 0.168, "orbitals_of_the_edges_r2scan": {"valence": {"O 2p": 0.827, "Ag 4d": 0.171}, "conduction": {"Nb 4d": 0.988, "Ag 4d": 0.012}}, "gap_eV": {"r²SCAN": 1.862, "HSE06": 2.758, "dielectric-dependent hybrid": 2.819, "that hybrid with spin–orbit coupling": 2.798}, "structure_before_relaxing_A": {"symbols": ["O", "O", "O", "O", "O", "O", "O", "O", "O", "O", "O", "O", "Ta", "Nb", "Nb", "Nb", "K", "Ag", "K", "Ag"], "cell": [[5.602, 0.0, 0.0], [0.0, 5.602, 0.0], [0.0, 0.0, 7.922]], "positions": [[1.26045, 1.54055, -0.198061], [4.06145, 1.26045, 0.198061], [1.54055, 4.34155, -0.198061], [4.34155, 4.06145, 0.198061], [0.280085, 0.0, 1.9805], [2.520915, 2.801, 1.9805], [1.26045, 1.54055, 4.159061], [4.06145, 1.26045, 3.762939], [1.54055, 4.34155, 4.159061], [4.34155, 4.06145, 3.762939], [-0.280085, 0.0, 5.9415], [3.081085, 2.801, 5.9415], [0.0, 0.0, 0.0], [2.801, 2.801, 0.0], [0.0, 0.0, 3.961], [2.801, 2.801, 3.961], [2.801, 0.0, 1.9805], [0.0, 2.801, 1.9805], [2.801, 0.0, 5.9415], [0.0, 2.801, 5.9415]]}, "structure_after_relaxing_A": {"symbols": ["O", "O", "O", "O", "O", "O", "O", "O", "O", "O", "O", "O", "Ta", "Nb", "Nb", "Nb", "K", "Ag", "K", "Ag"], "cell": [[5.602, 0.0, 0.0], [0.0, 5.602, 0.0], [-0.000152, 0.000138, 7.968473]], "positions": [[1.403383, 1.396487, 7.970975], [4.204057, 1.40188, 8.3e-05], [1.397791, 4.200258, 7.96839], [4.198465, 4.20565, -0.002502], [-0.001425, -0.002136, 1.9903], [2.803094, 2.802377, 1.992553], [1.402332, 1.398133, 3.981695], [4.202947, 1.401596, 3.984156], [1.398901, 4.200542, 3.984317], [4.199516, 4.204005, 3.986778], [5.603273, 0.002274, 5.978173], [2.798754, 2.79976, 5.97592], [0.0, -0.0, 0.0], [2.801, 2.801, 0.0], [-7.6e-05, 6.9e-05, 3.984237], [2.800924, 2.801069, 3.984237], [2.800767, -9.9e-05, 1.995202], [-0.000119, 2.801174, 1.996404], [2.80108, 0.000236, 5.973271], [-3.3e-05, 2.800963, 5.972069]]}}], "superlattice": {"thicknesses_A": {"K₀.₅Ag₀.₅Ta₀.₂₅Nb₀.₇₅O₃": 21.9, "LaScO₃": 26.9}, "atoms_held": [1, 3, 6, 8, 11, 14, 17, 20, 23, 26, 29, 31, 34, 36, 39, 42, 45, 48, 51, 53, 56, 59, 63, 66, 70, 73, 76, 79, 82, 85, 89, 92, 95, 98, 102, 105, 108, 111, 115, 118], "structure_before_relaxing_A": {"symbols": ["O", "O", "O", "O", "O", "O", "O", "O", "O", "O", "O", "O", "O", "O", "O", "O", "O", "O", "O", "O", "O", "O", "O", "O", "O", "O", "O", "O", "O", "O", "O", "O", "O", "Ta", "Ta", "Ta", "Nb", "Nb", "Nb", "Nb", "Nb", "Nb", "Nb", "Nb", "K", "K", "K", "Ag", "Ag", "Ag", "K", "K", "Ag", "Ag", "Ag", "O", "O", "O", "O", "O", "O", "O", "O", "O", "O", "O", "O", "O", "O", "O", "O", "O", "O", "O", "O", "O", "O", "O", "O", "O", "O", "O", "O", "O", "O", "O", "O", "O", "O", "O", "O", "O", "O", "O", "Sc", "Sc", "Sc", "Sc", "Sc", "Sc", "Sc", "Sc", "Sc", "Sc", "Sc", "Sc", "Sc", "La", "La", "La", "La", "La", "La", "La", "La", "La", "La", "La", "La", "La"], "cell": [[5.602, 0.0, 0.0], [0.0, 5.602, 0.0], [-0.000418, 0.000379, 48.763985]], "positions": [[1.403535, 1.396349, 0.002502], [1.403383, 1.396487, 7.970975], [1.403231, 1.396625, 15.939448], [4.203905, 1.402018, 7.968556], [4.203753, 1.402156, 15.937029], [1.397525, 4.2005, 48.763902], [1.397791, 4.200258, 7.96839], [1.397639, 4.200396, 15.936863], [4.198313, 4.205788, 7.965971], [4.198161, 4.205926, 15.934444], [5.600575, 5.599864, 1.9903], [5.600423, 5.600002, 9.958773], [5.600271, 5.60014, 17.927246], [2.803094, 2.802377, 1.992553], [2.802942, 2.802515, 9.961026], [2.80279, 2.802653, 17.929499], [1.402332, 1.398133, 3.981695], [1.40218, 1.398271, 11.950168], [1.402028, 1.398409, 19.918641], [4.202947, 1.401596, 3.984156], [4.202795, 1.401734, 11.952629], [4.202643, 1.401872, 19.921102], [1.398901, 4.200542, 3.984317], [1.398749, 4.20068, 11.95279], [1.398597, 4.200818, 19.921263], [4.199516, 4.204005, 3.986778], [4.199364, 4.204143, 11.955251], [4.199212, 4.204281, 19.923724], [0.001273, 0.002274, 5.978173], [0.001121, 0.002412, 13.946646], [2.798754, 2.79976, 5.97592], [2.798602, 2.799898, 13.944393], [2.79845, 2.800036, 21.912866], [0.0, 0.0, -0.0], [5.601848, 0.000138, 7.968473], [5.601696, 0.000276, 15.936946], [2.800848, 2.801138, 7.968473], [2.800696, 2.801276, 15.936946], [5.601924, 6.9e-05, 3.984237], [5.601772, 0.000207, 11.95271], [5.60162, 0.000345, 19.921183], [2.800924, 2.801069, 3.984237], [2.800772, 2.801207, 11.95271], [2.80062, 2.801345, 19.921183], [2.800767, 5.601901, 1.995202], [2.800615, 5.602039, 9.963675], [2.800463, 0.000177, 17.932148], [5.601881, 2.801174, 1.996404], [5.601729, 2.801312, 9.964877], [5.601577, 2.80145, 17.93335], [2.80108, 0.000236, 5.973271], [2.800928, 0.000374, 13.941744], [-3.3e-05, 2.800963, 5.972069], [5.601815, 2.801101, 13.940542], [5.601663, 2.801239, 21.909015], [1.138588, 1.66539, 23.553389], [1.138588, 1.66539, 31.815138], [1.138588, 1.66539, 40.076887], [3.939588, 1.13637, 24.404087], [3.939588, 1.13637, 32.665836], [3.939588, 1.13637, 40.927585], [3.940006, 1.13599, 0.425349], [1.661576, 4.46639, 23.553389], [1.661576, 4.46639, 31.815138], [1.661576, 4.46639, 40.076887], [4.462576, 3.93737, 24.404087], [4.462576, 3.93737, 32.665836], [4.462576, 3.93737, 40.927585], [4.462994, 3.93699, 0.425349], [0.518973, 0.140563, 26.044175], [0.518973, 0.140563, 34.305924], [0.518973, 0.140563, 42.567673], [2.281191, 2.941564, 26.044175], [2.281191, 2.941564, 34.305924], [2.281191, 2.941564, 42.567673], [1.138588, 1.66539, 28.534962], [1.138588, 1.66539, 36.796711], [1.138588, 1.66539, 45.05846], [3.939588, 1.13637, 27.684263], [3.939588, 1.13637, 35.946012], [3.939588, 1.13637, 44.207761], [1.661576, 4.46639, 28.534962], [1.661576, 4.46639, 36.796711], [1.661576, 4.46639, 45.05846], [4.462576, 3.93737, 27.684263], [4.462576, 3.93737, 35.946012], [4.462576, 3.93737, 44.207761], [5.082191, 5.462196, 21.913301], [5.082191, 5.462196, 30.17505], [5.082191, 5.462196, 38.436799], [5.082191, 5.462196, 46.698548], [3.319973, 2.661196, 30.17505], [3.319973, 2.661196, 38.436799], [3.319973, 2.661196, 46.698548], [5.601582, 0.000379, 23.978738], [5.601582, 0.000379, 32.240487], [5.601582, 0.000379, 40.502236], [2.800582, 2.80138, 23.978738], [2.800582, 2.80138, 32.240487], [2.800582, 2.80138, 40.502236], [2.801, 2.801, 0.0], [5.601582, 0.000379, 28.109612], [5.601582, 0.000379, 36.371361], [5.601582, 0.000379, 44.63311], [2.800582, 2.80138, 28.109612], [2.800582, 2.80138, 36.371361], [2.800582, 2.80138, 44.63311], [2.861985, 5.39066, 26.044175], [2.861985, 5.39066, 34.305924], [2.861985, 5.39066, 42.567673], [5.540179, 2.58966, 26.044175], [5.540179, 2.58966, 34.305924], [5.540179, 2.58966, 42.567673], [2.739179, 0.2121, 21.913301], [2.739179, 0.2121, 30.17505], [2.739179, 0.2121, 38.436799], [2.739179, 0.2121, 46.698548], [0.060985, 3.0131, 30.17505], [0.060985, 3.0131, 38.436799], [0.060985, 3.0131, 46.698548]]}, "structure_after_relaxing_A": {"symbols": ["O", "O", "O", "O", "O", "O", "O", "O", "O", "O", "O", "O", "O", "O", "O", "O", "O", "O", "O", "O", "O", "O", "O", "O", "O", "O", "O", "O", "O", "O", "O", "O", "O", "Ta", "Ta", "Ta", "Nb", "Nb", "Nb", "Nb", "Nb", "Nb", "Nb", "Nb", "K", "K", "K", "Ag", "Ag", "Ag", "K", "K", "Ag", "Ag", "Ag", "O", "O", "O", "O", "O", "O", "O", "O", "O", "O", "O", "O", "O", "O", "O", "O", "O", "O", "O", "O", "O", "O", "O", "O", "O", "O", "O", "O", "O", "O", "O", "O", "O", "O", "O", "O", "O", "O", "O", "Sc", "Sc", "Sc", "Sc", "Sc", "Sc", "Sc", "Sc", "Sc", "Sc", "Sc", "Sc", "Sc", "La", "La", "La", "La", "La", "La", "La", "La", "La", "La", "La", "La", "La"], "cell": [[5.602, 0.0, 0.0], [0.0, 5.602, 0.0], [-0.000418, 0.000379, 48.763985]], "positions": [[1.245088, 1.474174, -0.487761], [1.403383, 1.396487, 7.970975], [1.347664, 1.443411, 15.846882], [4.203905, 1.402018, 7.968556], [4.15037, 1.376953, 15.962662], [1.550466, 4.401414, 48.315956], [1.397791, 4.200258, 7.96839], [1.400619, 4.232582, 15.919113], [4.198313, 4.205788, 7.965971], [4.196607, 4.195776, 16.005538], [5.785621, 5.759953, 1.948672], [5.600423, 5.600002, 9.958773], [5.711492, 5.712065, 17.934763], [2.52094, 2.760531, 2.063146], [2.802942, 2.802515, 9.961026], [2.597158, 2.737755, 17.928794], [1.25362, 1.538427, 4.149738], [1.40218, 1.398271, 11.950168], [1.310927, 1.464608, 20.204992], [4.079961, 1.30244, 3.935801], [4.202795, 1.401734, 11.952629], [4.00887, 1.148636, 19.895736], [1.476286, 4.345199, 4.025323], [1.398749, 4.20068, 11.95279], [1.681827, 4.397816, 20.099436], [4.284208, 4.136069, 3.854049], [4.199364, 4.204143, 11.955251], [4.450296, 3.961412, 19.583454], [-0.051414, -0.038837, 5.985416], [0.001121, 0.002412, 13.946646], [2.833551, 2.831302, 5.981749], [2.798602, 2.799898, 13.944393], [3.181761, 2.826911, 21.826171], [-0.00956, 0.014136, 0.046187], [5.601848, 0.000138, 7.968473], [5.66952, 0.004064, 15.93531], [2.800848, 2.801138, 7.968473], [2.860539, 2.790825, 15.935873], [5.731676, 0.033583, 4.034052], [5.601772, 0.000207, 11.95271], [5.593604, 0.105049, 19.937902], [2.925441, 2.79638, 3.942829], [2.800772, 2.801207, 11.95271], [2.899497, 2.93652, 19.913241], [2.861942, 5.560507, 1.990637], [2.800615, 5.602039, 9.963675], [2.817296, 0.004688, 17.88246], [5.683334, 2.824337, 1.978506], [5.601729, 2.801312, 9.964877], [5.711498, 2.807997, 17.892564], [2.83159, 0.008396, 5.994409], [2.800928, 0.000374, 13.941744], [0.042043, 2.836852, 5.992604], [5.601815, 2.801101, 13.940542], [5.593281, 2.91903, 22.167923], [1.21739, 1.61637, 23.53293], [1.138588, 1.66539, 31.815138], [1.137638, 1.66505, 40.077562], [3.953361, 1.127092, 24.244222], [3.939588, 1.13637, 32.665836], [3.939665, 1.132256, 40.931032], [4.053574, 1.13521, -0.056153], [1.817277, 4.590521, 23.755327], [1.661576, 4.46639, 31.815138], [1.664607, 4.466881, 40.083634], [4.440649, 3.986054, 24.512892], [4.462576, 3.93737, 32.665836], [4.466006, 3.93366, 40.930092], [4.535247, 3.965637, 0.165301], [0.504265, 0.16387, 26.036134], [0.518973, 0.140563, 34.305924], [0.50964, 0.141114, 42.561116], [2.301445, 2.891648, 26.038349], [2.281191, 2.941564, 34.305924], [2.290976, 2.92725, 42.556732], [1.154305, 1.661509, 28.544308], [1.138588, 1.66539, 36.796711], [1.118901, 1.668355, 45.038352], [3.958286, 1.144515, 27.684207], [3.939588, 1.13637, 35.946012], [3.916142, 1.095513, 44.268076], [1.673346, 4.467548, 28.515201], [1.661576, 4.46639, 36.796711], [1.69328, 4.487333, 44.975365], [4.478271, 3.934185, 27.688864], [4.462576, 3.93737, 35.946012], [4.486829, 3.905308, 44.227753], [5.262662, 5.347116, 21.823673], [5.08723, 5.46136, 30.174013], [5.082191, 5.462196, 38.436799], [5.185229, 5.433834, 46.702079], [3.324148, 2.661915, 30.177143], [3.319973, 2.661196, 38.436799], [3.246911, 2.747071, 46.667305], [5.647772, -0.043054, 23.981549], [5.601582, 0.000379, 32.240487], [5.599345, -0.000911, 40.494692], [2.796751, 2.829387, 23.986252], [2.800582, 2.80138, 32.240487], [2.804286, 2.797875, 40.49673], [2.830685, 2.817484, 0.019841], [5.608767, 0.002753, 28.105597], [5.601582, 0.000379, 36.371361], [5.621325, -0.019079, 44.611024], [2.813954, 2.800935, 28.105887], [2.800582, 2.80138, 36.371361], [2.787644, 2.795445, 44.624231], [2.877881, 5.401989, 26.017456], [2.861985, 5.39066, 34.305924], [2.859274, 5.381036, 42.569637], [5.554705, 2.591149, 26.042328], [5.540179, 2.58966, 34.305924], [5.548019, 2.584648, 42.562844], [2.766476, 0.240549, 22.071311], [2.741295, 0.211811, 30.16723], [2.739179, 0.2121, 38.436799], [2.774298, 0.183227, 46.648506], [0.064321, 3.012624, 30.167955], [0.060985, 3.0131, 38.436799], [0.012974, 2.959843, 46.702575]]}}, "run_times": ["r²SCAN relaxation of a strained layer in the DFT code, 4 runs (20 atoms): 51 to 78 s each on 16 vCPUs (AMD EPYC, Intel Xeon).", "r²SCAN bands and permittivity of a strained layer in the DFT code, 2 runs (20 atoms): 97 to 157 s each on 16 vCPUs (AMD EPYC, Intel Xeon).", "r²SCAN, HSE06, dielectric-dependent hybrid and spin–orbit levels of a strained layer in the DFT code, 2 runs (20 atoms): 189 to 226 s each on 16 vCPUs (AMD EPYC, Intel Xeon).", "r²SCAN relaxation of the superlattice (120 atoms): 572 s on 16 vCPUs (Intel Xeon)."]}